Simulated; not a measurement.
{"formula": "RbTmP4O12", "space_group": "P2_1/c", "property": "point defect", "of": {"defect": "interstitial H"}, "method": {"name": "DD-RSH-CAM supercell at one k-point, with the atoms held where r²SCAN left them after a search in PBEsol, and corrected for its size", "program": "VASP 6.6.1, with our DFT code for the band gap and the permittivities, and pydefect 0.10.1 for the correction", "known_error": "Hydrogen's levels were 0.13 eV from measured ones on average in eight semiconductors, though in wide gaps it came out deep where a shallow state is also seen."}, "notes": ["Charges from +1 to −1 were calculated, in a supercell of 72 atoms whose images lie 8.8 Å apart. There, at one mean-value k-point, away from Γ, VASP relaxed eleven defect structures with PBEsol, and then, with r²SCAN, the best at each charge that the defect held. A relaxation stops, often at its first step in the second functional, once it is predicted to gain under 4 meV more in the first or 8 meV in the second, and that gain is counted. One that runs out of steps may have up to 50 meV left. The size correction (after Kumagai and Oba) uses a static permittivity of 6.1 to 7.3 by axis.", "Only its likeliest places were calculated, so a lower one may have been missed. Only the nearest neighbours are listed, so longer bonds may be left out.", "In our tests on nine oxides of Zn, Cd or main-group metals, DD-RSH-CAM's gap was always wider than the measured one, by 0.7 eV on average. So this gap may be too wide, and levels may lie nearer one edge or both than is given.", "The remaining notes are on the crystal's structure and ground state.", "Tm is calculated as trivalent, with its 4f electrons held in the core, so their moment and levels are left out. Its PAW file is pslibrary's, regenerated with an added f projector that was set by agreement with VASP.", "Tm's empty 4f level may really lie below the conduction band, and narrow the gap.", "The gap in r²SCAN is usually too narrow, unless a real 4f level lies inside it."], "caution": "Some of these results are doubtful; see the notes after them.", "structure": {"cell": {"a": 10.199, "b": 8.793, "c": 12.685, "beta": 124.13}, "sites": [["Rb", "4e", 0.2331, 0.0629, 0.0428], ["Tm", "4e", 0.3158, 0.7278, 0.8176], ["P", "4e", 0.0248, 0.0241, 0.2802], ["P", "4e", 0.1985, 0.6128, 0.0247], ["P", "4e", 0.3272, 0.1708, 0.3685], ["P", "4e", 0.3906, 0.0919, 0.7424], ["O", "4e", 0.0364, 0.5508, 0.9011], ["O", "4e", 0.0737, 0.5868, 0.7191], ["O", "4e", 0.1349, 0.5933, 0.3016], ["O", "4e", 0.1555, 0.1571, 0.3455], ["O", "4e", 0.1634, 0.7146, 0.0997], ["O", "4e", 0.269, 0.0469, 0.5967], ["O", "4e", 0.2807, 0.2102, 0.756], ["O", "4e", 0.2973, 0.6727, 0.9818], ["O", "4e", 0.3719, 0.0256, 0.3367], ["O", "4e", 0.4249, 0.5427, 0.325], ["O", "4e", 0.4317, 0.2437, 0.4949], ["O", "4e", 0.4745, 0.6773, 0.7429]], "relaxed_in": "r²SCAN", "starting_structure": "a calculated one from the Materials Project"}, "values": {"host_band_gap_eV": 10.3, "stable_charges": [1, -1], "transition_levels": [{"charges": "+1/-1", "above_valence_band_eV": 6.4, "below_conduction_band_eV": 3.89}]}, "ground_state": {"method": "r²SCAN", "program": "our DFT code", "energy_above_hull_meV_per_atom": 0, "magnetic_order_without_4f_moments": "none"}, "notes_on_the_results": {"notes": ["VASP then ran DD-RSH-CAM on four of the defect's structures and on the perfect cell, with the atoms held. Those are the states that were stable in r²SCAN or might become so, and the hybrid hasn't tested any other charge. The valence-band top is the perfect cell's highest level, moved by r²SCAN's step from its k-point to the true top, and the gap of 10.3 eV is DD-RSH-CAM's by our DFT code. The 4f electrons of Tm are held in the core, so any band edge, level or trapping that they would bring is left out. DD-RSH-CAM's share of exact exchange falls from 100% at short range to 38% at long range, which is the inverse of the crystal's electronic permittivity, and is half way between at 0.3 Å.", "As the Fermi level rises through the gap, the defect's charge goes from +1 to −1. (+1/−1) lies 6.40 eV above the valence-band top and 3.89 eV below the conduction-band bottom. It takes more than one electron at once (negative U), and there the charge 0 lies 1.87 eV higher.", "Counting from the valence-band top, the study from r²SCAN's energies, in HSE06's gap of 7.6 eV, has (+1/−1) at 4.35 eV. That puts (+1/−1) 3.23 eV below HSE06's conduction-band bottom.", "At a charge of +1, it has 1 O at 1.07 Å. At a charge of −1, it has 1 P at 1.41 Å, and one P atom has moved 0.9 Å towards it.", "At a charge of −1, DD-RSH-CAM leaves a force of 1.4 eV/Å, net of any in the perfect cell, on an atom, so that state might gain up to some tenths of an eV by relaxing."]}, "run_times": {"this_property": ["Our DFT code, r²SCAN DFPT permittivity and Born charges with their ground state (72 atoms, 18 k-points): 15 min on 16 vCPUs (Intel Xeon).", "Our DFT code, RPA@r²SCAN dielectric matrix at one q-point with its ground state (72 atoms, 1 k-point, 3,928 empty bands, 100 eV screening cutoff): 6.3 min on 16 vCPUs (Intel Xeon).", "Our DFT code, DD-RSH-CAM single point (72 atoms, 8 k-points): 5.5 min on 32 vCPUs (Intel Xeon).", "Our DFT code, DD-RSH-CAM's screened stand-in single point with band energies (72 atoms, 8 k-points, bands at 1 k-point): 6.5 min on 32 vCPUs (Intel Xeon).", "Our DFT code, r²SCAN single point (72 atoms, 18 k-points): 15 s on 16 vCPUs (AMD EPYC).", "Our DFT code, HSE06 single point with band energies (72 atoms, 8 k-points, bands at 1 k-point): 6.5 min on 32 vCPUs (Intel Xeon).", "Our DFT code, r²SCAN single point with band energies (72 atoms, 24 k-points, bands at 4 k-points): 28 s on 16 vCPUs (Intel Xeon).", "Our DFT code, r²SCAN DFPT Γ-point phonons, permittivity and Born charges with their ground state (72 atoms, 18 k-points): 2.2 h on 16 vCPUs (AMD EPYC).", "pydefect, finite-size charge corrections, 20 runs: 2 to 6 s each on 4 vCPUs, summing to 66 s.", "Its runs, timed or not, include those on the perfect crystal, and the semilocal search for the defect's structures."]}}